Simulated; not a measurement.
{"formula": "Zr2TeSe2", "space_group": "Immm", "property": "band gap", "method": {"name": "HSE06, without phonons or spin–orbit coupling", "program": "dft", "known_error": "In our tests HSE06 closed several narrow gaps, of up to 0.3 eV, and an optical one of 0.75 eV. A zero can also be false where the real crystal has a lower symmetry."}, "notes": ["The calculation keeps the crystal's symmetry, so it could miss a gap that needs orbitals or charges to order, or atoms to pair."], "structure": {"cell": {"a": 3.855, "b": 5.317, "c": 12.122}, "sites": [["Zr", "4i", 0, 0, 0.1811], ["Te", "2b", 0, 0.5, 0.5], ["Se", "4j", 0.5, 0, 0.3398]], "relaxed_in": "r²SCAN+rVV10", "starting_structure": "a calculated one from the Alexandria database"}, "values": {"band_gap_eV": 0.0, "band_gap_with_spin_orbit_eV": null}, "ground_state": {"method": "r²SCAN+rVV10", "program": "dft", "energy_above_hull_meV_per_atom": 99, "band_gap_eV": 0.0, "band_gap_with_spin_orbit_eV": 0.0, "magnetic_order": "none"}, "notes_on_the_results": {"notes": ["HSE06 with spin–orbit coupling wasn't run, since so plain a metal would have no gap with it either."]}, "run_times": {"this_property": ["HSE06 single point with band energies (5 atoms, 135 k-points, bands at 9 k-points): 16 s on 16 vCPUs (AMD EPYC)."]}}